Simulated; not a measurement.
{"formula": "Dy3CuGeSe7", "space_group": "P6_3", "property": "point defect", "of": {"defect": "Se vacancy", "site": ["Se", "6c", 0.0931, 0.5719, 0.746]}, "method": {"name": "HSE06 supercell at one k-point, with the atoms held where r²SCAN left them after a search in PBEsol, and corrected for its size", "program": "VASP 6.6.1, with our DFT code for the band gap and the permittivities, and pydefect 0.10.1 for the correction", "known_error": "Seven anion vacancies' levels were 0.5 eV from measured ones on average."}, "notes": ["Only the nearest neighbours are listed, so longer bonds may be left out.", "The remaining notes are on the crystal's structure and ground state.", "Dy is calculated as trivalent, with its 4f electrons held in the core, so their moment and levels are left out. Its PAW file is pslibrary's, regenerated with an added f projector that was set by agreement with VASP.", "r²SCAN puts Cu's and Ag's filled d levels too high, so such a compound's gap is typically 0.6 to 1.1 eV too narrow, and can close."], "caution": "Some of these results are doubtful; see the notes after them.", "structure": {"cell": {"a": 10.234, "c": 6.168}, "sites": [["Dy", "6c", 0.1411, 0.3574, 0], ["Cu", "2a", 0, 0, 0.4271], ["Ge", "2b", "1/3", "2/3", 0.5832], ["Se", "2b", "1/3", "2/3", 0.2031], ["Se", "6c", 0.0931, 0.5719, 0.746], ["Se", "6c", 0.107, 0.262, 0.4485]], "relaxed_in": "r²SCAN", "starting_structure": "a measured one from the Crystallography Open Database"}, "values": {"host_band_gap_eV": 2.04, "stable_charges": [2, 0], "further_charges_may_be_stable": true, "transition_levels": [{"charges": "+2/0", "above_valence_band_eV": 0.64, "below_conduction_band_eV": 1.39}]}, "ground_state": {"method": "r²SCAN", "program": "our DFT code", "energy_above_hull_meV_per_atom": 7, "magnetic_order_without_4f_moments": "none"}, "notes_on_the_results": {"notes": ["Charges from +2 to 0 were calculated, in a supercell of 48 atoms whose images lie 10.2 Å apart. There, at one mean-value k-point, away from Γ, VASP relaxed eight defect structures with PBEsol, and then, with r²SCAN, the best at each charge that the defect held. A relaxation stops, often at its first step in the second functional, once it is predicted to gain under 4 meV more in the first or 8 meV in the second, and that gain is counted. One that runs out of steps may have up to 50 meV left. The size correction (after Kumagai and Oba) uses a static permittivity of 16.3 to 16.6 by axis. Of three sites it is on the one that is lowest at a charge of +2, by 0.58 and 0.59 eV in PBEsol. Its other charges were started only there, and on another site its levels may differ.", "VASP then ran HSE06 on three of the defect's structures and on the perfect cell, with the atoms held. Those are the states that were stable in r²SCAN or might become so, and the hybrid hasn't tested any other charge. The valence-band top is the perfect cell's highest level, moved by r²SCAN's step from its k-point to the true top, and the gap of 2.0 eV is HSE06's by our DFT code. The 4f electrons of Dy are held in the core, so any band edge, level or trapping that they would bring is left out.", "As the Fermi level rises through the gap, the defect's charge seems to go from +2 to 0. (+2/0) lies 0.64 eV above the valence-band top and 1.39 eV below the conduction-band bottom. It takes more than one electron at once (negative U), and there the charge +1 lies 0.41 eV higher. No negative state was found to be stable in the gap.", "Counting from the valence-band top, the study from r²SCAN's energies, in the same gap, has (+2/0) at 0.54 eV.", "At a charge of +2, one Ge atom nearby moves 1.1 Å away from the site, and then has 4 Se at 2.33 to 2.51 Å. At a charge of 0, its nearest Ge (at first 2.37 Å away) moves about 0.45 Å inwards.", "No run was made at a negative charge, since the search stops where PBEsol shows no level of the defect's own for more electrons, so such a state isn't ruled out.", "The study in r²SCAN has these doubts, which the hybrid hasn't tested. A separate search, for the crystal's doping limits, found this defect lower, with a formation energy at the valence-band top of 4.86 eV at a charge of −2, though perhaps on another site. So a stable charge or a level may be missing or wrong here."]}, "run_times": {"this_property": ["Our DFT code, r²SCAN single point (24 atoms, 36 k-points): 47 s on 4 vCPUs (AMD EPYC).", "Our DFT code, HSE06 single point with band energies (24 atoms, 45 k-points, bands at 2 k-points): 5.0 min on 32 vCPUs (AMD EPYC).", "Our DFT code, r²SCAN single point with band energies (24 atoms, 45 k-points, bands at 4 k-points): 56 s on 4 vCPUs (AMD EPYC).", "Our DFT code, r²SCAN DFPT Γ-point phonons, permittivity and Born charges with their ground state (24 atoms, 45 k-points, 288-point k-mesh for the field's response in a reduced basis): 59 min on 16 vCPUs (AMD EPYC).", "pydefect, finite-size charge corrections, 10 runs: 2 to 3 s each on 4 vCPUs (AMD EPYC), summing to 25 s.", "Its runs, timed or not, include those on the perfect crystal, and the semilocal search for the defect's structures."]}}